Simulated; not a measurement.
{"formula": "Cd2Re2O7", "space_group": "I-4m2", "property": "relaxed structure and ground state", "method": {"name": "BLYP", "program": "dft", "in_general": "The crystal is relaxed with density functional theory in a plane-wave PAW code, using BLYP, a GGA functional, with spin. DFT starts from a learned potential's guess (PET-MAD or PET-OMat) where that lies near the starting structure, and from the starting structure too where the guess goes far. A few collinear magnetic orders are tried wherever a moment survives, and the relaxation keeps the starting symmetry unless such an order lowers it. All this is at 0 K, for perfectly ordered crystals, without zero-point energy, spin–orbit coupling, a Hubbard U or long-range dispersion forces."}, "structure": {"cell": {"a": 7.398, "c": 10.482}, "sites": [["Cd", "8i", 0.236, 0, 0.8601], ["Re", "8i", 0.2518, 0, 0.377], ["O", "2a", 0, 0, 0], ["O", "2c", 0, 0.5, 0.25], ["O", "4e", 0, 0, 0.2965], ["O", "4f", 0, 0.5, 0.5801], ["O", "8g", 0.3211, 0.3211, 0], ["O", "8h", 0.3021, 0.8021, 0.25]], "relaxed_in": "BLYP", "starting_structure": "a measured one from the Crystallography Open Database", "before_relaxation": {"space_group": "Fd-3m", "origin_choice": 2, "cell": {"a": 10.219}, "sites": [["Cd", "16c", 0, 0, 0], ["Re", "16d", 0.5, 0.5, 0.5], ["O", "8a", 0.125, 0.125, 0.125], ["O", "48f", 0.4411, 0.125, 0.125]]}}, "values": {"volume_Å3_per_atom": 13.04, "density_g_per_cm3": 8.21, "formation_energy_eV_per_atom": -1.476, "band_gap_eV": 0.0, "magnetic_order": "none"}, "measured": ["Measured at an unlisted temperature, in space group Fd-3m: a = 10.219 Å (Donohue et al., Inorganic Chemistry 4, 1152, 1965; COD 4344503). The relaxed volume is 7.5% larger. The relaxed crystal is less symmetric than the measured one: its cell's shape differs by strains of up to 0.1%, and its atoms are displaced by up to 0.20 Å."], "notes_on_the_results": {"notes": ["Relaxed Cd₂Re₂O₇: space group I-4m2, 22 atoms in the primitive cell, 13.04 Å³ per atom, 8.21 g/cm³", "The crystal began in space group Fd-3m with 22 atoms in the primitive cell, and lost some of that symmetry.", "Neighbours: Cd has 7 O (5 at 2.27 to 2.53 and 2 at 2.86 Å) [1 more O at 3.02 Å]. Re has 6 O at 1.89 to 2.05 Å [ReO₆ octahedron, angles 84 to 97°]. O1 and O2 have 4 Cd at 2.27 to 2.28 Å. O3 and O6 have 2 Re at 2.01 to 2.05 Å (131 to 135° apart) and 2 Cd at 2.40 to 2.53 Å. O4 has 2 Re at 1.89 Å (153° apart). O5 has 2 Re at 1.92 Å (147° apart) and 2 Cd at 2.86 Å. The shortest Cd–Cd distance is 3.49 Å, Cd–Re 3.56 Å and Re–Re 3.67 Å.", "Formation energy: −1.476 eV per atom, from hcp Cd (space group P6_3/mmc), hcp Re (space group P6_3/mmc) and O₂ molecules.", "Magnetism: no moments. This structure was reached by a start whose moments died as it relaxed, and no other start with spin was tried on it.", "This is the lowest state found from 14 collinear starts. On the structure relaxed from parallel spins, rougher runs with fewer k-points give the states these energies in meV per Re, by the share of Re–Re pairs that are opposed: 1/3 at 3.70 Å and 2/3 at 6.40 Å (0.5 μB on Re), −2.2; parallel (0.2 μB on Re), 0; half at 3.70 Å and half at 6.40 Å (0.4 μB on Re), +3.2; 2/3 at 3.70 Å and 2/3 at 6.40 Å (0.4 μB on Re), +3.4. With each relaxed and with the full k-points, this state lies 114 meV per Re below parallel spins. Parallel spins relaxed to another structure, so that difference includes the change of structure. The list leaves out further states, from +13.9 up.", "Band gap (BLYP): none, as the valence and conduction bands overlap, by at least 0.27 eV. The density of states at the Fermi level, averaged over about 0.1 eV, is 0.25 per eV per atom."]}, "run_times": {"this_calculation": ["BLYP single point, 19 runs: from 7 s (22 atoms, 4×4×4 k-mesh, spin-polarised) to 4.0 min (44 atoms, 150 k-points) on 4 vCPUs, summing to 8.7 min.", "BLYP relaxation, 3 runs (spin-polarised): from 14 s (22 atoms, 5×5×5 k-mesh, 5 steps) to 3.8 min (44 atoms, 64 k-points, 9 steps) on 16 vCPUs, summing to 6.7 min.", "BLYP relaxation (22 atoms, 5×5×5 k-mesh, 4 steps): 7 s on 4 vCPUs (AMD EPYC).", "BLYP relaxation, 3 runs: from 44 s (22 atoms, 5×5×5 k-mesh, 4 steps) to 45 min (44 atoms, 64 k-points, spin-polarised, 13 steps) on 16 vCPUs, summing to 90 min.", "BLYP single point, 2 runs: 41 s (22 atoms, 7×7×7 k-mesh) and 6.5 min (44 atoms, 150 k-points, spin-polarised) on 16 vCPUs (Intel Xeon).", "BLYP single point with band energies, 3 runs (22 atoms, 200 k-points): from 37 s (bands at 16 k-points) to 5.5 min (bands at 249 k-points) on 4 vCPUs (Intel Xeon), summing to 7.3 min.", "Together these used 29 vCPU-hours."]}}